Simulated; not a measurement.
{"formula": "K3Pu2TiS6", "space_group": "C2/m", "property": "magnetic ordering temperature, exchange couplings and magnons", "method": {"name": "r²SCAN linear response, with a classical Monte Carlo", "program": "The DFT code and UppASD 6.0.2", "known_error": "On insulators it came within a fifth of the measured ordering temperature for 10 of 16 in our first test, but within a quarter for only 3 of 11 in a second, where it gave 0.5 to 5 times the measured one."}, "notes": ["These values belong to the calculated collinear order, which may well not be the real one, and another order would have others.", "The spins are turned slightly, with all the electrons free to relax, and the energy is mapped on E = −Σ J e·e over pairs of unit vectors, so a positive J favours parallel spins.", "The response is on a k-mesh of 24 points, with 492 empty bands and a smearing of 0.05 eV.", "The Curie–Weiss temperature is much rougher than an ordering temperature, and can have the wrong sign where couplings compete.", "The remaining notes are on the crystal's structure and ground state.", "A partly filled 5f shell has several states in r²SCAN, and a calculation can end in one that is up to 0.1 eV per atom above the lowest, with another gap and another ranking of the magnetic orders.", "r²SCAN puts the filled 5f levels of plutonium too high and the empty ones too low, so the real gap may be much wider than r²SCAN's.", "The ground state's two gaps alone don't show whether spin–orbit coupling has inverted the bands.", "With spin–orbit coupling a gap in r²SCAN is usually too narrow, unless the bands are inverted, so it needn't be nearer the real one than the gap without.", "r²SCAN can choose the wrong magnetic order, or give one to a crystal that really has none."], "caution": "Some of these results are doubtful; see the notes after them.", "structure": {"cell": {"a": 6.924, "b": 12.059, "c": 7.65, "beta": 107.89}, "sites": [["K", "2a", 0, 0, 0], ["K", "4g", 0, 0.3308, 0], ["Pu", "4h", 0, 0.1654, 0.5], ["Ti", "2d", 0, 0.5, 0.5], ["S", "4i", 0.2547, 0, 0.7], ["S", "8j", 0.2196, 0.3458, 0.6972]], "relaxed_in": "r²SCAN", "starting_structure": "a calculated one from the Alexandria database"}, "values": {"curie_temperature_K": null}, "ground_state": {"method": "r²SCAN", "program": "dft", "energy_above_hull_meV_per_atom": 39, "magnetic_order": "ferromagnetic", "kind_of_order_is_decided_in_this_method": false}, "notes_on_the_results": {"notes": ["Because of the f moments of Pu, none of the figures below is given as a value.", "In this calculation it is an insulator, with a gap of 0.42 eV. That is judged on a k-mesh, between whose points so narrow a gap may close. Its spins are Pu 5.00 and Ti 0.99 μB, with what they induce around them. Spin–orbit coupling is left out, and the functional describes the f moments of Pu badly, so what follows may be far from the truth.", "The chief couplings in meV, each with the first atom's number of such neighbours: Pu–Pu +6.1 (0.5 at 3.99 Å), +1.5 (0.5 at 3.99 Å), +7.0 (1.5 at 4.02 Å), +1.5 (0.5 at 4.02 Å); Pu–Ti +14.2 (1 at 4.00 Å), +3.1 (1 at 4.00 Å), +3.2 (1 at 4.03 Å), +0.03 (1 at 7.63 Å), −0.01 (1 at 7.63 Å).", "All of one atom's couplings add up to: Pu +35.2, Ti +42.7 meV. The model fades them out between 7 and 14 Å, and each sum is of the faded ones, though the chief couplings are given whole. Pairs that the crystal's symmetry relates have different couplings in this order, which no Heisenberg model on a rigid lattice would give. One cause may be that the order strains the cell, so that the pairs' lengths differ from those listed by up to 0.04 Å. The couplings are therefore averaged for all but the magnons, and then add up to: Pu +35.2, Ti +42.7 meV.", "In the model this order is stable against every small turn, so no spiral, canting or other order lies lower.", "In a classical Monte Carlo (UppASD) it orders at 70 K, against 147 K in mean field. In one direction its order has next to no stiffness, since its layers or chains are hardly coupled or since couplings cancel, and a lone layer or chain of such spins never quite orders. So the Monte Carlo's figure is only an estimate: the temperature at which the order spreads across the finite sample that was simulated, or across one of its layers. Whether and where the real crystal orders would depend on its anisotropy and on quantum fluctuations, which are left out. The Curie–Weiss temperature is +85 K for these classical spins.", "Magnons, by UppASD's linear spin-wave theory without anisotropy: their band is 94 meV wide, and the stiffness D of ħω = Dq² is 22 meV Å², the geometric mean of three principal values that run from 2.0 to 120. That is an exchange stiffness A of 0.32 pJ/m.", "With the same couplings, quantum spins that all had one S would have mean-field and Curie–Weiss temperatures (S + 1)/S times as large as these classical ones. But the model's moments differ in size, and if the real spins do too, no such factor holds.", "The remaining notes are on the crystal's structure and ground state.", "The ground state's moments on plutonium are the spins alone, without the orbital moments that spin–orbit coupling brings. The real moments on plutonium, and their order, may be quite different, or they may vanish.", "The magnetic order is undecided, since an order that lay near or below parallel spins in rougher runs has no final run on this structure.", "A distortion to a lower symmetry strains the crystal by up to 0.6% and shifts atoms by up to 0.05 Å, which is averaged out in the structure that is given."]}, "run_times": {"this_property": ["r²SCAN single point (48 atoms, 18 k-points, spin-polarised, light settings): 6.6 min on 16 vCPUs (Intel Xeon).", "r²SCAN single point with exchange couplings (48 atoms, 24 k-points, spin-polarised): 69 min on 32 vCPUs (Intel Xeon).", "UppASD, classical Heisenberg Monte Carlo temperature scan with the model's ground state and spin waves (12 spins and 612 couplings per cell, supercells of some thousands of spins): 66 s on 16 vCPUs (AMD EPYC).", "Together these used 39 vCPU-hours."]}}